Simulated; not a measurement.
{"material": "amorphous Si₅₂Al₄₈ oxynitride with 35% N", "family": "silicate glasses and oxynitrides", "design": {"base": "Si", "second": "Al", "second_percent": 48, "third": null, "third_percent": 0, "fourth": null, "fourth_percent": 0, "nitrogen": 35}, "nominal_atomic_percent": {"Al": 19.22, "N": 20.99, "O": 38.98, "Si": 20.82}, "method": "The learned potential PET-MAD-S 1.6 cooled 6 melts of about 100 atoms (starting temperature 3800 to 4400 K) at 84 to 98 K/ps, with its pressure corrected to DFT's, to 45% of their starting temperature, and then to 300 K in a few ps. r²SCAN+rVV10 then relaxed each glass's atoms and volume at 0 K. Springs kept the hot anions from pairing. So fast a quench leaves more disorder than a real glass has, and the composition may really crystallise or unmix. VASP then calculated the cells in r²SCAN+rVV10 at one k-point, without spin. A cell counts as relaxed if no force is over 0.15 eV/Å. A learned potential proposes how the ions follow a strain or a field, and directions in which it slides are pinned. That can leave one cell's modulus a fifth too high. The moduli are Voigt's averages, an upper bound. Neighbours are counted within 1.32 times the cation's usual distance to its three nearest anions, and their means are over the cations. The mean bond length averages each kind of bond's median. The formation energy is from the elements' crystals and molecules, whose runs had their own cutoff and k-meshes, with no correction. The electrons' responses are plain r²SCAN's. The spectrum is of independent electrons on a finer mesh, with the empty bands raised by HSE06's shift. Tauc's line is fitted where α is 30,000 to 200,000 per cm, and no gap is given where it ends well below the cells' lowest transitions. The index is at 633 nm, from ε∞ in a finite field, with that spectrum's dispersion.", "check_against_measurements": {"summary": "Against measurements on dense films and bulk glasses of oxides and oxynitrides, this method's mean error, and its root-mean-square error in a change, were: density 1% low and 5% (45 cases); Young's modulus 18% low and 21% (29 cases); index 1% high and 3% (34 cases); dielectric constant κ 3% low and 37% (76 cases); Tauc gap 13% low and 23% (31 cases, and 1 with no value). Over amorphous materials of all sorts, they were 1% high and 2% for 50 bond lengths, and 1% high and 13% for 53 coordination numbers. No formation energy or thermal conductivity was compared.", "properties": {"density": {"bar": "met", "least_change_taken_as_resolved": "12%"}, "Young's modulus": {"bar": "missed, with an error in a change of 21% (23% among films), against a bar of 11% and 64% for predicting no change", "least_change_taken_as_resolved": "26%"}, "refractive index": {"bar": "missed, with an error in a change of 4.1% among films, against a bar of 3.5% and 19% for predicting no change", "least_change_taken_as_resolved": "7%"}, "dielectric constant κ": {"bar": "missed, with an error in a change of 37% (45% among films), against a bar of 15% and 90% for predicting no change", "least_change_taken_as_resolved": "57%"}, "Tauc gap": {"bar": "missed, with an error in a change of 23%, against a bar of 9% and 39% for predicting no change", "least_change_taken_as_resolved": "26%"}, "mean bond length": {"bar": "missed, with an error in a change of 2.7% among films, against a bar of 2% and 22% for predicting no change", "least_change_taken_as_resolved": "4%"}, "mean coordination number": {"bar": "missed, with an error in a change of 13% (15% among films), against a bar of 10% and 69% for predicting no change", "least_change_taken_as_resolved": "17%"}}}, "density_g_per_cm3": {"mean": 2.871, "standard_error": 0.02, "cells": 6}, "youngs_modulus_gpa": {"mean": 154.327, "standard_error": 5.542, "cells": 6}, "refractive_index": {"mean": 1.746, "standard_error": 0.004, "cells": 4}, "static_dielectric_constant": {"mean": 7.399, "standard_error": 0.181, "cells": 4}, "tauc_gap_ev": {"mean": 5.374, "standard_error": 0.089, "cells": 4}, "mean_coordination": {"mean": 4.17, "standard_error": 0.012, "cells": 6}, "mean_bond_length_angstrom": {"mean": 1.76, "standard_error": 0.002, "cells": 6}, "formation_energy_ev_per_atom": {"mean": -2.327, "standard_error": 0.006, "cells": 6}, "reuss_lower_bound_on_youngs_modulus_gpa": 137.813, "neighbours": {"Al": {"N": {"number": 1.626, "median_distance_angstrom": 1.88}, "O": {"number": 2.713, "median_distance_angstrom": 1.827}}, "N": {"Al": {"number": 1.472, "median_distance_angstrom": 1.88}, "Si": {"number": 1.795, "median_distance_angstrom": 1.72}}, "O": {"Al": {"number": 1.333, "median_distance_angstrom": 1.827}, "Si": {"number": 1.188, "median_distance_angstrom": 1.638}}, "Si": {"N": {"number": 1.81, "median_distance_angstrom": 1.72}, "O": {"number": 2.206, "median_distance_angstrom": 1.638}}}, "spectrum": {"note": "Near and below the gap it includes the defect states that so fast a quench leaves.", "photon_energy_ev": [4.4, 4.9, 5.4, 5.9, 6.4, 6.9, 7.4, 7.9, 8.4], "epsilon_2": [0.001, 0.015, 0.05, 0.146, 0.299, 0.542, 0.879, 1.297, 1.722]}, "notes_on_the_results": {"remarks": ["HSE06's highest filled and lowest empty levels at Γ, which may be a defect's, lie 4.43, 4.64, 4.73, 4.63 eV apart in the cells. It puts the six levels on each side of the gap 0.96 eV further apart, on average, than r²SCAN does.", "Tauc's line is fitted to the cells' mean r²SCAN spectrum of independent electrons, raised by that much, where α is 30,000 to 200,000 cm⁻¹. α first reaches 10,000 cm⁻¹ at 5.60 eV and 100,000 cm⁻¹ at 7.00 eV.", "The cells' own indices are 1.739, 1.743, 1.759, 1.744, and those cells' mean density is 2.859 g/cm³."]}, "run_times": ["melt and quench on the learned potential PET-MAD-S 1.6 (with VASP's single points, to correct its pressure), 6 runs (100 to 102 atoms): 6,193 to 7,040 s each on 4 vCPUs (AMD EPYC).", "r²SCAN+rVV10 relaxation in VASP, 6 runs (100 to 102 atoms): 218 to 440 s each on 16 vCPUs (AMD EPYC).", "r²SCAN response to a field in VASP, 4 runs (100 atoms): 776 to 1,254 s each on 16 vCPUs (AMD EPYC).", "r²SCAN+rVV10 force constants in VASP, 4 runs (100 atoms): 319 to 607 s each on 16 vCPUs (AMD EPYC, Intel Xeon).", "r²SCAN+rVV10 elastic constants in VASP, 6 runs (100 to 102 atoms): 719 to 970 s each on 16 vCPUs (AMD EPYC, Intel Xeon).", "HSE06 levels in VASP, 4 runs (100 atoms): 126 to 195 s each on 16 vCPUs (AMD EPYC).", "r²SCAN optical spectrum in VASP, 4 runs (100 atoms): 497 to 632 s each on 16 vCPUs (AMD EPYC)."]}